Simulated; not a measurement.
{"series": "CHCHCC* → CHCC* + CH*, on the clean faces of conductors", "what_changes": "the face", "about": "These values are gathered from the members' own records, and the series may have further members that aren't given here. A pair of members is compared in the methods that have both. The methods disagree on it if two put it in opposite orders, each by more than any stated margin, and it's otherwise too close to tell if one is within that margin. Signs are counted likewise. A percentage is null where the mean size is within the margin. Agreement between methods doesn't show that they're right.", "quantities": [{"quantity": "the reaction's energy, in eV", "methods_and_checks": ["Plane-wave PAW DFT. rev-vdW-DF2 made the structures and vibrations, from starts that learned potentials proposed, and r²SCAN+rVV10, optB88-vdW and RPBE are single points on those structures. optB88-vdW is close kin to rev-vdW-DF2, so their agreement shows little, and RPBE has no dispersion, so it binds large fragments too weakly. A star marks what is adsorbed. Each fragment is alone in its cell on a clean face, where a film that grows is crowded and rough. Energies are electronic, with no zero-point energy unless they say so. Against 9 binding energies of H, O and small molecules on Ru, Rh and Ir, derived from measurements, the mean absolute error was 0.33 eV (29% of the mean size) in rev-vdW-DF2, 0.49 (43%) in r²SCAN+rVV10, 0.33 (29%) in optB88-vdW and 0.29 (25%) in RPBE. In rev-vdW-DF2, all of them were too strong. RPBE's error is mostly that of NH₃ and two alkanes, which it binds too weakly or not at all. In rev-vdW-DF2, 7 differences between them of over 0.2 eV (0.61 on average) were 25% off, and 100% had the right sign. So rev-vdW-DF2 missed our pass mark (0.2 eV and 25%, with differences under 50% off and 85% right in sign). Trends between faces are barely tested. No measured case had a halogen, a precursor or a large ligand, or was on Mo or a compound."], "members": [{"member": "Cu(111)", "rev-vdW-DF2": 1.6, "r²SCAN+rVV10": 1.55, "optB88-vdW": 1.63, "RPBE": 1.65}, {"member": "Ru(10-15)", "rev-vdW-DF2": -0.24, "r²SCAN+rVV10": -0.3, "optB88-vdW": -0.15, "RPBE": -0.13}, {"member": "Ti₅Si₃(0001)", "note": "CHCHCC* has no spin in r²SCAN+rVV10, which would make the slab a stronger magnet. Its energy includes rev-vdW-DF2's change with spin less the clean slab's, of -0.02 eV. CHCHCC* had the program's warning on its electronic state: unconfirmed state. CH* has no spin in r²SCAN+rVV10, which would make the slab a stronger magnet. Its energy includes rev-vdW-DF2's change with spin less the clean slab's, of -0.02 eV. CH* had the program's warning on its electronic state: unconfirmed state. CHCC* has no spin in r²SCAN+rVV10, which would make the slab a stronger magnet. Its energy includes rev-vdW-DF2's change with spin less the clean slab's, of -0.01 eV. CHCC* had the program's warning on its electronic state: unconfirmed state.", "rev-vdW-DF2": -0.74, "r²SCAN+rVV10": -0.88, "optB88-vdW": -0.7, "RPBE": -0.55}], "agreement": {"margin": 0.05, "all methods but RPBE": {"on_each_member's_sign": {"agree": 3, "disagree": 0}, "on_each_pair's_order": {"agree": 3, "disagree": 0}}, "all methods": {"on_each_member's_sign": {"agree": 3, "disagree": 0}, "on_each_pair's_order": {"agree": 3, "disagree": 0}}, "r²SCAN+rVV10 against rev-vdW-DF2": {"on_each_member's_sign": {"agree": 3, "disagree": 0}, "on_each_pair's_order": {"agree": 3, "disagree": 0}, "mean_difference": -0.0833, "mean_absolute_difference_as_percent_of_the_mean_size": 9.7, "mean_absolute_difference_in_changes_between_members_as_percent_of_their_mean_size": 3.8}, "optB88-vdW against rev-vdW-DF2": {"on_each_member's_sign": {"agree": 3, "disagree": 0}, "on_each_pair's_order": {"agree": 3, "disagree": 0}, "mean_difference": 0.0533, "mean_absolute_difference_as_percent_of_the_mean_size": 6.2, "mean_absolute_difference_in_changes_between_members_as_percent_of_their_mean_size": 2.6}, "RPBE against rev-vdW-DF2": {"on_each_member's_sign": {"agree": 3, "disagree": 0}, "on_each_pair's_order": {"agree": 3, "disagree": 0}, "mean_difference": 0.117, "mean_absolute_difference_as_percent_of_the_mean_size": 13.6, "mean_absolute_difference_in_changes_between_members_as_percent_of_their_mean_size": 6.0}}}, {"quantity": "the barrier, as the rise from the reactants to the highest of them, the top and the products, in eV", "methods_and_checks": ["Plane-wave PAW DFT. rev-vdW-DF2 made the structures and vibrations, from starts that learned potentials proposed, and r²SCAN+rVV10, optB88-vdW and RPBE are single points on those structures. optB88-vdW is close kin to rev-vdW-DF2, so their agreement shows little, and RPBE has no dispersion, so it binds large fragments too weakly. A star marks what is adsorbed. Each fragment is alone in its cell on a clean face, where a film that grows is crowded and rough. Energies are electronic, with no zero-point energy unless they say so. Against 15 barriers of small molecules on Ru, Rh, Ir and NiAl, derived from measurements (three are those of functionals that match molecular beams, one of them RPBE), the mean absolute error was 0.41 eV (46% of the mean size) in rev-vdW-DF2, 0.50 (55%) in r²SCAN+rVV10, 0.35 (39%) in optB88-vdW and 0.16 (18%) in RPBE. On average rev-vdW-DF2 put the 7 from the gas 0.56 eV (77%) too low, the 5 splittings on the surface 0.29 eV (31%) too low and the 3 recombinations 0.28 eV (22%) too high. In rev-vdW-DF2, 29 differences between them of over 0.2 eV (0.87 on average) were 58% off, and 86% had the right sign. So rev-vdW-DF2 missed our pass mark (0.2 eV and 25%, with differences under 50% off and 85% right in sign). RPBE met it. Trends between faces are barely tested. No measured case had a halogen, a precursor or a large ligand, or was on Mo or a silicide."], "members": [{"member": "Cu(111)", "rev-vdW-DF2": 1.94, "r²SCAN+rVV10": 1.92, "optB88-vdW": 1.97, "RPBE": 2.02}, {"member": "Ru(10-15)", "note": "The C–C distance is already 2.21 Å in the minimum before this saddle, which is past what counts as a bond.", "rev-vdW-DF2": 0.99, "r²SCAN+rVV10": 1.04, "optB88-vdW": 1.02, "RPBE": 1.05}, {"member": "Ti₅Si₃(0001)", "note": "CHCHCC* has no spin in r²SCAN+rVV10, which would make the slab a stronger magnet. Its energy includes rev-vdW-DF2's change with spin less the clean slab's, of -0.02 eV. CHCHCC* had the program's warning on its electronic state: unconfirmed state. CH* has no spin in r²SCAN+rVV10, which would make the slab a stronger magnet. Its energy includes rev-vdW-DF2's change with spin less the clean slab's, of -0.02 eV. CH* had the program's warning on its electronic state: unconfirmed state. CHCC* has no spin in r²SCAN+rVV10, which would make the slab a stronger magnet. Its energy includes rev-vdW-DF2's change with spin less the clean slab's, of -0.01 eV. CHCC* had the program's warning on its electronic state: unconfirmed state. The top has no spin in r²SCAN+rVV10, which would make the slab a stronger magnet. Its energy includes rev-vdW-DF2's change with spin less the clean slab's, of -0.01 eV. The top had the program's warning on its electronic state: unconfirmed state. ", "rev-vdW-DF2": 1.56, "r²SCAN+rVV10": 1.62, "optB88-vdW": 1.66, "RPBE": 1.8}], "agreement": {"margin": 0.05, "all methods but RPBE": {"on_each_member's_sign": {"agree": 3, "disagree": 0}, "on_each_pair's_order": {"agree": 3, "disagree": 0}}, "all methods": {"on_each_member's_sign": {"agree": 3, "disagree": 0}, "on_each_pair's_order": {"agree": 3, "disagree": 0}}, "r²SCAN+rVV10 against rev-vdW-DF2": {"on_each_member's_sign": {"agree": 3, "disagree": 0}, "on_each_pair's_order": {"agree": 3, "disagree": 0}, "mean_difference": 0.03, "mean_absolute_difference_as_percent_of_the_mean_size": 2.9, "mean_absolute_difference_in_changes_between_members_as_percent_of_their_mean_size": 8.4}, "optB88-vdW against rev-vdW-DF2": {"on_each_member's_sign": {"agree": 3, "disagree": 0}, "on_each_pair's_order": {"agree": 3, "disagree": 0}, "mean_difference": 0.0533, "mean_absolute_difference_as_percent_of_the_mean_size": 3.6, "mean_absolute_difference_in_changes_between_members_as_percent_of_their_mean_size": 7.4}, "RPBE against rev-vdW-DF2": {"on_each_member's_sign": {"agree": 3, "disagree": 0}, "on_each_pair's_order": {"agree": 3, "disagree": 0}, "mean_difference": 0.127, "mean_absolute_difference_as_percent_of_the_mean_size": 8.5, "mean_absolute_difference_in_changes_between_members_as_percent_of_their_mean_size": 18.9}}}]}